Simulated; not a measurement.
{"formula": "YFeAl", "space_group": "Imma", "property": "magnetocrystalline anisotropy and orbital moments", "method": {"name": "r²SCAN with spin–orbit coupling, in the projected form, by second variation, summed by tetrahedra, without the spins' canting", "program": "dft", "known_error": "On 20 ferromagnetic metals in our tests, given their measured structures and orders, it had the measured easy direction for 16 and the anisotropy constant within a factor of two for 10, but another order can reverse its sign. r²SCAN has no unique form for spins that can tilt. On 60 random magnets with small cells, in the DFT code but with smearing, older PAW data and coarser k-meshes, the spin–orbit part in its multicollinear form, which we trust less, differed from the projected form's by a median of 21%, and had the other sign for 6."}, "notes": ["The anisotropy is for 0 K, and includes the dipolar energy. We haven't tested the orbital moments against measurements.", "The remaining notes are on the crystal's structure and ground state.", "r²SCAN puts the magnetic metals Cr, Fe and Co too low in energy beside many of their compounds, so one that has been made can seem unstable, most of all where that element is among its competing phases.", "r²SCAN can give a metal moments that are too large, or that the real one lacks, and can choose the wrong order."], "caution": "The crystal's structure or ground state is in some doubt; see the notes after the results.", "values": {"anisotropy_constant_MJ_per_m3": 0.13, "anisotropy_energy_meV_per_magnetic_atom": 0.046, "easy_axis": "[0 1 −0.45]", "hard_axis": "a", "direction_is_clear_of_the_k_point_error": true, "orbital_moments_μB": {"spins along [0 1 −0.45]": {"Y": -0.006, "Fe": 0.061, "Al": -0.004}, "spins along [0 0.86 1]": {"Y": -0.001, "Fe": 0.056, "Al": 0.0}}}, "structure": {"cell": {"a": 5.379, "b": 5.496, "c": 7.578}, "sites": [["Y", "4e", 0, 0.25, 0.6218], ["Fe", "4c", 0.25, 0.25, 0.25], ["Al", "4a", 0, 0, 0]], "relaxed_in": "r²SCAN", "starting_structure": "a calculated one from the Materials Project"}, "ground_state": {"method": "r²SCAN", "program": "dft", "energy_above_hull_meV_per_atom": 50, "magnetic_order": "antiferromagnetic", "kind_of_order_is_decided_in_this_method": false}, "notes_on_the_results": {"notes": ["In the calculated order, spins are parallel out to 2.69 Å, and opposed in half of the Fe–Fe pairs at 4.68 Å and in none at 5.38 Å. The real crystal's pattern can be another.", "Spin–orbit coupling is added to the collinear state by second variation. In r²SCAN the spin moments within atomic spheres are Y ±0.16; Fe ±2.76; Al ±0.04 and 0.00 μB.", "The easiest direction is [0 1 −0.45]. Spins along [0 0.86 1] cost 0.046 meV per magnetic atom more, and along a, the hardest, 0.142. The barrier between the first two is K = 0.131 MJ/m³, to within about 0.005 from the k-points and how they are summed. The order has less symmetry than the crystal, and this is for the domain whose spins are reversed by the shortest step along [1 1 −1] and kept by that along [111].", "In meV per magnetic atom, the energy along [0 0.86 1] less that along [0 1 −0.45] is made of +0.072 from spin–orbit coupling in second variation with smearing, −0.001 from removing the smearing and −0.025 from the dipolar fields between the atoms (without a sample's shape). Half the change in each element's spin–orbit energy is Y +0.009, Fe +0.063, Al +0.002. That splits what two elements cause together equally between them, and would add up to the first part if second order were exact.", "Orbital moments are means over a site's atoms, projected on orthogonalised (Löwdin) atomic orbitals, in second variation, and positive where parallel to the atom's spin.", "The dipolar part is summed over the spin density of the run without spin–orbit coupling. It leaves out each atom's field on itself, taking an atom to be all the points that lie nearest to it. With touching spheres as the atoms, it would be −0.024 meV per magnetic atom, in place of −0.025.", "In its projected form, r²SCAN sees the spin density only along the direction that is being tested, so a tilt of the spins away from that direction has no exchange field. Symmetry lets the spins cant when they lie along some of these directions. The projected form leaves out the energy of that canting, which can exceed the whole anisotropy, and reverse its sign.", "The finest k-mesh has 1,568 points. The directions' energies are summed on it by tetrahedra, which have no smearing but converge more slowly with the k-mesh. The density, the spin and orbital moments and the elements' shares have a Gaussian smearing of 0.1 eV. The PAW data and the cutoff, of 561 eV, are the defaults of the DFT code.", "The remaining notes are on the crystal's structure and ground state.", "Another structure of this formula, one from the Materials Project in space group Amm2, lies 18 meV per atom below the crystal.", "The magnetic order is undecided, since the lowest states are too close to rank with confidence.", "In its magnetic order, a distortion strains the crystal by up to 0.3%, which is averaged out in the structure that is given."]}, "run_times": {"this_property": ["r²SCAN single point (12 atoms, 196 k-points, spin-polarised): 25 s on 8 vCPUs (Intel Xeon).", "NumPy and SciPy, dipolar sum over the spin density: 6 s on 8 vCPUs (Intel Xeon).", "r²SCAN single point with force-theorem magnetic anisotropy, continued from the converged state (12 atoms, 196 k-points, 1,568-point k-mesh for the non-self-consistent bands, spin-polarised): 5.0 min on 8 vCPUs (Intel Xeon).", "Together these used 44 vCPU-minutes."]}}